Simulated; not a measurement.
{"step": "MoOCl4* → MoCl4* + O*", "covered_by": "CO*, 6 in the cell, or 5.3 a nm²", "face": "Mo(110)", "about": "Part of a network of reactions for the thermal atomic layer deposition of Mo on itself. The slab was cut from the crystal at rev-vdW-DF2's lattice (a = 3.149 Å), and is 6.7 Å thick, with its lowest 50% of atoms held. In rev-vdW-DF2's tests of this slab with Cl, CO and an adatom, a finer k-mesh than the energies' moved an energy of adsorption by up to 0.03 eV (1.5%), a wider cell (where the site was the same) by 0.02 eV (0.8%), and more held layers by 0.02 eV (0.9%), where the percentages are of those energies' mean size. ", "method": "Plane-wave PAW DFT in our DFT code. rev-vdW-DF2 made the structures and vibrations, from starts that learned potentials proposed, and r²SCAN+rVV10, optB88-vdW and RPBE are single points on those structures. optB88-vdW is close kin to rev-vdW-DF2, so their agreement shows little. RPBE has no dispersion, so it binds large fragments too weakly, to the slab and to each other. A star marks what is adsorbed. Energies are electronic, with no zero-point energy unless they say so. PET-MAD ran with D3 dispersion. The slab is Mo64, with its lowest 32 atoms held, in a cell of 1.12 nm² by 25 Å, with a dipole correction. Its k-mesh is 2×2 shifted for structures and 3×3 for energies, which are extrapolated from a Gaussian smearing of 0.2 eV. Each energy had a search for lower electronic states. rev-vdW-DF2's also tested for a magnet, and the other methods have spin only where it found one. In a bond or a structure the slab's atoms are marked (s) and the layer's (l), and z is from the slab's highest atom under the layer alone. Atoms count as bonded within 1.22 times the sum of their covalent radii plus 0.1 Å, and hollows of different stacking aren't told apart. Wavenumbers are with the slab held still, so by the reduced mass the stretch of a bond to one of its atoms is too low, by up to about half where that atom is much the lighter. The layer is held still too, so the stretch of a heavy atom's bond to one of its light atoms can be several times too low. The layer's copies are spectators, and whatever the equation names is added to them. Every structure has that same count, which stay whole on the slab but are arranged anew, and its energy is taken against the layer alone, as its own search arranged it, which needn't be the lowest way. What is added can squeeze the spectators into the rest of a small cell, which can cost more than on a wide face at this coverage. Only a metal atom that is added, bare or in a complex, may bond to spectators, and not if one of its ligands is their like. Any other bond to one counts as another species, and so as another step. Whether such a layer would form, or last at a process's temperature, isn't tested here. Each reactant and product is at its lowest found, in a cell of its own with the whole layer. But MoOCl4* was sought by landing the free molecule, so a lower form may lie behind a barrier. A path may pass through such a form, and the values still count from the given one.", "the_layer_alone_in_rev-vdW-DF2": {"copies_by_their_bonds": {"C to 3 Mo; O to 2 Mo": 3, "C to 3 Mo; O to 1 Mo": 1, "C to 1 Mo": 1, "C to 2 Mo": 1}}, "search": "The learned potential PET-MAD began 18 scans and 40 guesses with the bonds half made, tried tops in 80 further arrangements of the spectators, and refined the lowest. DFT tried 3 of its lowest paths, and a lower one may exist. Moves between sites, of the spectators too, are taken to be faster than the step.", "known_errors": ["Against 15 barriers of small molecules on Ru, Rh, Ir and NiAl, derived from measurements (three are those of functionals that match molecular beams, one of them RPBE), the mean absolute error was 0.41 eV (46% of the mean size) in rev-vdW-DF2, 0.50 (55%) in r²SCAN+rVV10, 0.35 (39%) in optB88-vdW and 0.16 (18%) in RPBE. On average rev-vdW-DF2 put the 7 from the gas 0.56 eV (77%) too low, the 5 splittings on the surface 0.29 eV (31%) too low and the 3 recombinations 0.28 eV (22%) too high. In rev-vdW-DF2, 29 differences between them of over 0.2 eV (0.87 on average) were 58% off, and 86% had the right sign. So rev-vdW-DF2 missed our pass mark (0.2 eV and 25%, with differences under 50% off and 85% right in sign). RPBE met it. Trends between faces are barely tested. No measured case had a halogen, a precursor or a large ligand, or was on Mo or a silicide.", "In all 26 whole reactions that were checked against tabulated enthalpies (of metal halides, carbonyls and RuO₄), all four methods put the way from the gaseous precursor to the film too far uphill, by a mean 1.6 to 1.9 eV a molecule (47% to 57% of the mean size). Their spread doesn't show this error, and how it's shared among the steps is unknown.", "That check is of clean faces. Among spectators only two values were checked, water's binding among O on Ru and CO's barrier to burning among O on Rh (with 0.44 of a layer, against the measured 0.5), and the mean absolute error was 0.18 eV (20% of the mean size) in rev-vdW-DF2, 0.33 (37%) in r²SCAN+rVV10, 0.18 (21%) in optB88-vdW and 0.27 (30%) in RPBE. These are too few for a pass.", "A lower arrangement may exist. A fragment that is no step's reactant has seldom had such a start.", "Of 161 random states and tops on covered faces, a search twice as long from another seed found one lower by over 0.1 eV for 29 (18%), by 1.12 eV at most, and only a higher one for 25. It found one for 1 of the 2 that had none.", "In 14 random cases with no spin in the narrower cells, VASP's r²SCAN+rVV10 gave the saddles' heights over their two ends within 0.008 eV of this program's on average (1.0% of their mean size), and 0.04 eV at worst."], "outcome": "The top is a saddle that was converged on DFT's forces, with a negative curvature along its mode. DFT relaxations from its two sides gave the structures before and after it. Those could stop at 0.05 eV/Å, so either may be a shelf and no true minimum.", "top_above_the_reactants_eV": {"covered": {"rev-vdW-DF2": 0.0, "r²SCAN+rVV10": 0.03, "optB88-vdW": -0.05, "RPBE": -0.01, "range": "0.08 eV, of values near zero (0.08 eV without RPBE)"}, "clean": {"rev-vdW-DF2": 0.16, "r²SCAN+rVV10": 0.18, "optB88-vdW": 0.12, "RPBE": 0.12}}, "top_above_the_free_molecule_eV": {"covered": {"rev-vdW-DF2": -5.1, "r²SCAN+rVV10": -5.47, "optB88-vdW": -5.23, "RPBE": -3.01, "range": "2.46 eV, 52% of their mean size (0.37 eV without RPBE)", "signs": "agree"}, "clean": {"rev-vdW-DF2": -5.92, "r²SCAN+rVV10": -6.61, "optB88-vdW": -5.86, "RPBE": -3.76}}, "rise_of_the_top_from_the_clean_face_eV": {"rev-vdW-DF2": 0.82, "r²SCAN+rVV10": 1.14, "optB88-vdW": 0.64, "RPBE": 0.75, "range": "0.50 eV, 60% of their mean size (0.50 eV without RPBE)", "signs": "agree"}, "rates": {"about": "By transition-state theory, at kT/h over the highest in free energy of the top and the two sides, with no tunnelling, diffusion or count of equivalent paths. Where two fragments meet, a constant is per site, and is to be multiplied by both coverages. The adsorbate's atoms vibrate harmonically on a rigid slab, with imaginary modes and those under 50 cm⁻¹ raised to that, which understates the entropy of what is loosely bound. They leave out the layer's own vibrations and the entropy of its arrangements. The products apart have no energy here, so no rise to them is counted.", "°C": [200, 300, 400], "forward": {"rev-vdW-DF2_zero_point_change_to_the_top_eV": 0.0, "rev-vdW-DF2_prefactor_over_the_top_at_300_°C_per_s": "1.8e+12", "log10_rate_constant_per_s": {"rev-vdW-DF2": [12.2, 12.2, 12.2], "r²SCAN+rVV10": [12.0, 12.0, 12.1], "optB88-vdW": [12.8, 12.7, 12.7], "RPBE": [12.4, 12.3, 12.3], "range": [0.8, 0.7, 0.6], "range_without_RPBE": [0.8, 0.7, 0.6]}}, "from_the_gas": {"about": "Of an ideal gas that is trapped at every collision, and then either leaves or takes this step, on 15 sites a nm². It assumes a free way to where the path begins, which may be a ready hole in the layer, so the real chance may be orders of magnitude lower.", "collisions_per_site_and_s_at_10_Pa": [5100.0, 4600.0, 4300.0], "log10_chance_per_collision_if_the_way_in_is_free": {"rev-vdW-DF2": [0.0, 0.0, 0.0], "r²SCAN+rVV10": [0.0, 0.0, 0.0], "optB88-vdW": [0.0, 0.0, 0.0], "RPBE": [0.0, 0.0, 0.0], "range": [0.0, 0.0, 0.0], "range_without_RPBE": [0.0, 0.0, 0.0]}}}, "in_rev-vdW-DF2": {"apart": {"MoOCl4*": "Mo to 4 Mo; Cl to 3 Mo (×2); Cl to 2 Mo; O to 3 Mo"}, "along_the_path": {"before": {"eV_against_the_top_on_the_structures_mesh": -0.01, "parting_Mo1–O6_Å": 2.36, "bonded": "Mo to 3 Mo; Cl to 2 Mo (×2); Cl to 3 Mo; O to 3 Mo"}, "top": {"eV_against_the_top_on_the_structures_mesh": 0.0, "parting_Mo1–O6_Å": 2.69, "bonded": "Mo to 3 Mo; Cl to 2 Mo (×2); Cl to 3 Mo; O to 3 Mo"}, "after": {"eV_against_the_top_on_the_structures_mesh": -1.09, "parting_Mo1–O6_Å": 3.75, "bonded": "Mo to 4 Mo; Cl to 1 Mo (×2); Cl to 3 Mo (×2); O to 3 Mo"}}, "at_the_top": {"bonds_to_the_slab_Å": {"Mo1–Mo(s)": [2.59, 2.6, 2.83], "Cl2–Mo(s)": [2.5, 2.76], "Cl3–Mo(s)": [2.54, 2.58, 2.69], "Cl5–Mo(s)": [2.51, 2.59], "O6–Mo(s)": [1.99, 2.08, 2.09]}, "own_bonds_Å": {"Mo1–Cl2": 2.41, "Mo1–Cl3": 2.61, "Mo1–Cl4": 2.31, "Mo1–Cl5": 2.56}, "bader_charge_e": -2.06, "bader_charges_e": {"Mo1": 1.0, "Cl2": -0.52, "Cl3": -0.51, "Cl4": -0.47, "Cl5": -0.51, "O6": -1.05}, "work_function_eV": {"the_layer_alone": 5.74, "with_it": 6.08}, "wavenumbers_cm-1": "53 60 72 80 128 152 163 172 181 197 221 226 244 292 351 370 378 506", "to_the_nearest_spectators_Å": ["Cl2–C(l) 3.19", "Cl5–O(l) 3.20", "O6–C(l) 3.24"], "structure_Å": "Mo1 0.00 0.00 1.95; Cl2 2.36 -0.41 2.21; Cl3 -1.47 -2.16 1.92; Cl4 -1.06 0.44 3.96; Cl5 0.95 2.38 2.10; O6 -2.52 0.40 1.09; Mo(s) -0.10 -1.50 -0.17; Mo(s) -1.02 1.19 -0.11; Mo(s) 1.72 1.17 0.03; Mo(s) 2.61 -1.39 -0.08; Mo(s) -2.85 -1.33 -0.04; Mo(s) -1.96 -3.98 0.00; Mo(s) 0.75 3.71 -0.12; Mo(s) -3.80 1.24 -0.18; C(l) 5.18 1.00 1.77; O(l) 1.09 5.51 2.75; C(l) -3.59 3.41 1.64"}}, "notes": ["Past the top further bonds part, to give MoCl2* + 2 Cl* + O*, so the path doesn't end at the equation's products.", "Where a top lies below the reactants or the products, the barrier is only the rise to the higher of those."], "doubts": ["The barrier to getting through the layer from the gas has no estimate here, and may be what limits this step.", "Some of these results are doubtful; see the notes after them."], "notes_on_the_results": {"doubts": ["MoOCl4* has a pose 0.28 eV lower in rev-vdW-DF2 that counts as broken, though its Mo–Cl distance is only 3.26 Å, so its energy depends on where a bond is taken to end.", "In rev-vdW-DF2 4 of 6 starts of MoOCl4* didn't stay as they were. The lowest of those became MoOCl3* + Cl*, 0.41 eV below the given state, which may be short-lived.", "On PET-MAD 16 of 56 starts of MoOCl4* broke up, so it may split where it reaches the slab, as most of those starts put it in a ready hole in the layer. Its state is only the lowest that stayed whole.", "In rev-vdW-DF2 2 of 4 starts of MoOCl4* on the clean face didn't stay as they were. The lowest of those became MoOCl2* + 2 Cl*, 1.17 eV below the given state, which may be short-lived.", "On PET-MAD 63 of 64 starts of MoOCl4* on the clean face broke up, so it may split as it lands. Its state is only the lowest that stayed whole.", "On a rigid slab the saddle has no imaginary mode, so its lowest one is left out of the rates."]}, "run_times": ["a search for a fragment's layers with the learned potential PET-MAD (104 atoms): 2,762 s on 16 vCPUs (AMD EPYC).", "anneals by molecular dynamics, and relaxations with a learned potential, and not DFT (76 atoms): 126 s on one shared H100.", "relaxations with a learned potential, and not DFT (76 atoms): 2 s on one shared H100.", "rev-vdW-DF2 relaxation of a slab in our DFT code, 5 runs (76 atoms): 74 to 863 s each on 16 vCPUs (AMD EPYC, Intel Xeon).", "rev-vdW-DF2 single point on a slab in our DFT code, with a search for lower electronic states, 4 runs (76 to 82 atoms): 70 to 788 s each on 16 vCPUs (AMD EPYC, Intel Xeon).", "a search for a fragment's poses with the learned potential PET-MAD (70 atoms): 375 s on 16 vCPUs (AMD EPYC).", "a search for a step's saddles with the learned potential PET-MAD, 2 runs (70 to 82 atoms): 1,748 to 1,803 s each on 16 vCPUs (AMD EPYC).", "a search for a fragment's poses among spectators with the learned potential PET-MAD (82 atoms): 1,175 s on 16 vCPUs (Intel Xeon).", "rev-vdW-DF2 search for a saddle and its ends in our DFT code, with the learned potential PET-MAD choosing the steps (82 atoms): 1,162 s on 16 vCPUs (Intel Xeon).", "r²SCAN+rVV10 single point on a slab in our DFT code, with a search for lower electronic states, 2 runs (76 to 82 atoms): 171 to 476 s each on 16 vCPUs (AMD EPYC, Intel Xeon).", "optB88-vdW single point on a slab in our DFT code, with a search for lower electronic states, 2 runs (76 to 82 atoms): 74 to 102 s each on 16 vCPUs (Intel Xeon).", "RPBE single point on a slab in our DFT code, with a search for lower electronic states, 2 runs (76 to 82 atoms): 45 to 56 s each on 16 vCPUs (AMD EPYC).", "rev-vdW-DF2 force constants of an adsorbate by finite differences in our DFT code (82 atoms): 831 s on 16 vCPUs (Intel Xeon)."]}